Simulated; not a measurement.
{"formula": "Sr2Pd6BiSb", "space_group": "C2/m", "property": "electric field gradients and quadrupole couplings", "method": {"name": "r²SCAN", "program": "our DFT code", "known_error": "In our tests on 74 crystals, 83 quadrupole couplings of various elements lay typically 10% from the measured ones, and within 25% four times in five, though small ones can be far off."}, "notes": ["The gradients are for atoms at rest. Vzz is the tensor's principal value of largest size. A coupling is the size of eQVzz/h, for the isotope's tabulated quadrupole moment Q (Stone, IAEA, INDC(NDS)-0833, 2021, and for Bi arXiv:2503.19488). A site's number counts its element's sites in the structure's order. The gradients are calculated with harder PAW data than usual, which can change the gradients at elements other than Bi by about a tenth.", "Spin–orbit coupling is left out, which can move the gradients at and beside Bi and Sb. In our tests it moved some heavy elements' by next to nothing, and Bi's in Bi₂Se₃ by over half."], "caution": "Some of these results are doubtful; see the notes after them.", "values": {"sites": {"Sr": {"Vzz_1e21_V_per_m2": 0.76, "asymmetry": 0.04, "isotope": "87Sr", "quadrupole_coupling_size_MHz": 5.6, "highest_NQR_line_MHz": 0.933}, "Pd1": {"Vzz_1e21_V_per_m2": -6.27, "asymmetry": 0.96, "isotope": "105Pd", "quadrupole_coupling_size_MHz": 100, "highest_NQR_line_MHz": 26.6}, "Pd2": {"Vzz_1e21_V_per_m2": -5.69, "asymmetry": 0.24, "isotope": "105Pd", "quadrupole_coupling_size_MHz": 90.8, "highest_NQR_line_MHz": 26.9}, "Bi": {"Vzz_1e21_V_per_m2": 30.3, "asymmetry": 0.03, "Vzz_axis": "at 86° to its shortest bond (to Pd)", "isotope": "209Bi", "quadrupole_coupling_size_MHz": 309, "highest_NQR_line_MHz": 51.5}, "Sb": {"Vzz_1e21_V_per_m2": 12.5, "asymmetry": 0.52, "isotope": "121Sb", "quadrupole_coupling_size_MHz": 164, "highest_NQR_line_MHz": 47.1}}}, "structure": {"cell": {"a": 12.65, "b": 5.593, "c": 8.991, "beta": 133.4}, "sites": [["Sr", "4i", 0.2483, 0, 0.7784], ["Pd", "4i", 0.2515, 0, 0.411], ["Pd", "8j", 0.0045, 0.2509, 0.2598], ["Bi", "2a", 0, 0, 0], ["Sb", "2d", 0, 0.5, 0.5]], "relaxed_in": "r²SCAN", "starting_structure": "a calculated one from the Alexandria database"}, "ground_state": {"method": "r²SCAN", "program": "our DFT code", "energy_above_hull_meV_per_atom": 72, "magnetic_order": "none"}, "notes_on_the_results": {"notes": ["By Löwdin's projections, Bi's p orbital along the axis of Vzz holds 1.12 electrons, and the two across it 1.21 each on average. These counts move charge from anions to cations, so they compare only between sites with like neighbours, and to about 0.03 electron. In our tests an imbalance of under 0.2 electron followed the gradient poorly.", "The gradient at Pd1 and Pd2 is what is left of large parts that cancel. In our repeats of gradients over 0.3 × 10²¹ V/m² that passed our other checks, our DFT code's and VASP's sizes differed by over a quarter at 3 of 36 sites of Pd and 12 of 55 of Pt.", "At Sr, Pd1, Pd2 and Sb, a coarser mesh of k-points may change the gradient by up to a quarter, or by 0.04 × 10²¹ V/m² where it is small.", "Where the asymmetry is near 1, Vzz's sign and axis say little."]}, "run_times": {"this_property": ["Our DFT code, r²SCAN single point with electric field gradients, 2 runs (10 atoms, 800 eV cutoff): 52 s (864 k-points) and 1.8 min (1,944 k-points) on 16 vCPUs (AMD EPYC).", "Our DFT code, r²SCAN single point (10 atoms, 384 k-points): 20 s on 16 vCPUs (AMD EPYC).", "Together these used 48 vCPU-minutes."]}}